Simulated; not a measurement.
{"formula": "GdNi2SiH", "space_group": "Cmcm", "property": "relaxed structure and formation energy", "method": {"name": "r²SCAN", "program": "dft", "known_error": "On compounds other than oxides and halides in our tests, it missed measured formation enthalpies by 0.06 eV per atom and volumes by 1.6% on average. Its competing phases and elements may have used any of our builds. Put on one zero, their energies agreed within 0.13 meV per atom in nine of ten, but about one magnetic run in fifty ended in another state."}, "notes": ["A learned potential took the relaxation's first steps, and DFT finished it. No distortion of lower symmetry was looked for, except any that an order of spins or orbitals brings, so the crystal may be unstable against one.", "The hull is built from a list of measured and predicted phases of these elements, in the same method. Most of those were relaxed by a learned potential and then loosely by DFT, which in a few left the potential's cell as it was.", "In our tests the cohesive energies of 22 transition metals missed by 0.4 eV per atom on average, and a compound carries its elements' errors in proportion.", "The states at the Fermi level are averaged over about 0.1 eV.", "The formation energy leaves out zero-point energy, which matters with so much hydrogen.", "Our list of phases has no other structure of this formula, so none was compared.", "r²SCAN can choose the wrong magnetic order in a metal."], "caution": "Some of these results are doubtful; see the notes after them.", "structure": {"cell": {"a": 3.753, "b": 10.21, "c": 6.615}, "sites": [["Gd", "4c", 0, 0.4376, 0.25], ["Ni", "8f", 0, 0.1678, 0.0581], ["Si", "4c", 0, 0.7201, 0.25], ["H", "4a", 0, 0, 0]], "relaxed_in": "r²SCAN", "before_relaxation": {"source": "a guess, made by putting other elements into another crystal's structure, and relaxing or resizing it with learned potentials", "space_group": "Cmcm", "cell": {"a": 3.736, "b": 10.217, "c": 6.623}, "sites": [["Gd", "4c", 0, 0.4402, 0.25], ["Ni", "8f", 0, 0.1681, 0.0585], ["Si", "4c", 0, 0.7218, 0.25], ["H", "4a", 0, 0, 0]]}}, "values": {"formation_energy_eV_per_atom": -0.706, "energy_above_hull_meV_per_atom": 0, "cohesive_energy_eV_per_atom": 4.77, "band_gap_eV": 0.0, "states_at_fermi_level_per_eV_per_atom": 0.31, "unenhanced_sommerfeld_coefficient_mJ_per_K2_per_mol_of_atoms": 0.74, "density_g_per_cm3": 7.96, "volume_Å3_per_atom": 12.67, "magnetic_order": "antiferromagnetic", "kind_of_order_is_decided_in_this_method": false, "net_moment_μB_per_formula_unit": 0.0, "dimensions_of_bonding": 3, "is_polar": false, "nearest_neighbours_Å": {"Ni–H": 1.76, "Ni–Si": 2.33, "Gd–H": 2.58}, "neighbours": {"Gd": "4 H at 2.58 Å, 3 Si (1 at 2.88 and 2 at 2.91 Å), 10 Ni (4 at 2.97, 2 at 3.03 and 4 at 3.26 Å) and 2 Gd at 3.54 Å", "Ni": "1 H at 1.76 Å, 3 Si (2 at 2.33 and 1 at 2.34 Å), 3 Ni (1 at 2.54 and 2 at 2.63 Å) and 5 Gd (2 at 2.97, 1 at 3.03 and 2 at 3.26 Å)", "Si": "6 Ni (4 at 2.33 and 2 at 2.34 Å) and 3 Gd (1 at 2.88 and 2 at 2.91 Å)", "H": "2 Ni at 1.76 Å (180° apart) and 4 Gd at 2.58 Å [HNi₂Gd₄ octahedron, angles 84 to 96°]"}, "shortest_distances_of_other_pairs_Å": {"Si–Si": 3.75}, "lowest_mixture_of_other_formulas": [{"formula": "GdNi5Si3", "space_group": "Pnma", "share_of_atoms": 0.36, "formation_energy_eV_per_atom": -0.688, "structure_is_by_analogy": true}, {"formula": "GdH2", "space_group": "Fm-3m", "share_of_atoms": 0.3, "formation_energy_eV_per_atom": -0.742, "structure_is_from": "the Materials Project"}, {"formula": "GdNi4Si", "space_group": "Cmmm", "share_of_atoms": 0.24, "formation_energy_eV_per_atom": -0.559, "structure_is_by_analogy": true}, {"formula": "GdNi2Si2", "space_group": "I4/mmm", "share_of_atoms": 0.1, "formation_energy_eV_per_atom": -0.838, "structure_is_from": "the Materials Project"}], "energy_above_that_mixture_meV_per_atom": -18}, "notes_on_the_results": {"notes": ["Through its 4 H, Gd shares edges with 4 Gd, and corners with 4 Gd (Gd–H–Gd 180°). That count leaves out Ni and Si.", "The formation energy is relative to ferromagnetic hcp Gd, ferromagnetic fcc Ni, diamond Si and H₂ molecules.", "The relaxed crystal is itself among the listed phases, one built by analogy with a form of CaNi₂SiH.", "The magnetic order is undecided, since the lowest states are too close to rank with confidence."]}, "run_times": {"relaxation_and_ground_state": ["The learned potential PET-OMat, first guess at the structure, which DFT may not use (10 atoms): 12 s on 4 vCPUs (AMD EPYC).", "r²SCAN single point, 5 runs (10 atoms, spin-polarised): from 19 s to 35 s (both of those: 240 k-points, light settings) on 4 vCPUs (Intel Xeon), summing to 2.0 min.", "r²SCAN single point, 11 runs (spin-polarised): from 9 s (20 atoms, 144 k-points, light settings) to 48 s (20 atoms, 384 k-points) on 16 vCPUs, summing to 4.9 min.", "r²SCAN relaxation, 4 runs (spin-polarised): from 18 s (10 atoms, 288 k-points, 6 steps) to 64 s (20 atoms, 384 k-points, 4 steps) on 16 vCPUs (Intel Xeon), summing to 2.5 min.", "r²SCAN single point with band energies (20 atoms, 384 k-points, bands at 186 k-points, spin-polarised): 27 s on 16 vCPUs (AMD EPYC).", "Together these used 2.3 vCPU-hours."]}}